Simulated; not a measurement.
{"fragment": "Al(CH3CH(CH2)CH3)I", "formula": "AlC4H9I", "abbreviations": {"CH3CH(CH2)CH3": "isobutyl, C4H9"}, "face": "γ-TiAl(110)", "about": "Part of a network of reactions for the thermal atomic layer deposition of TiAl on itself. The slab was cut from the crystal at rev-vdW-DF2's lattice (a = 2.808, c = 4.064 Å), and is 8.4 Å thick, with its lowest 57% of atoms held and Al outermost. Its indices are those of the usual four-atom cell, whose a is √2 times that one. In rev-vdW-DF2 it had the lowest surface energy, by only 1 to 3%, of 8 endings of 5 low-index faces that aren't polar, each in its smallest cell, at chemical potentials midway between those of the film's equilibria with its two neighbouring solids. In rev-vdW-DF2's tests of this slab with Cl, CO and an adatom, a finer k-mesh than the energies' moved an energy of adsorption by up to 0.02 eV (1.3%), a wider cell (where the site was the same) by 0.02 eV (1.4%), and more held layers by 0.09 eV (6.0%), where the percentages are of those energies' mean size. The film is taken to be this form of the crystal, though it may grow in another, or be amorphous. The clean slab has no moment in rev-vdW-DF2, but r²SCAN+rVV10 has a magnetic state that is 5 meV an atom lower, which isn't used.", "method": "Plane-wave PAW DFT. rev-vdW-DF2 made the structures and vibrations, from starts that learned potentials proposed, and r²SCAN+rVV10, optB88-vdW and RPBE are single points on those structures. optB88-vdW is close kin to rev-vdW-DF2, so their agreement shows little, and RPBE has no dispersion, so it binds large fragments too weakly. A star marks what is adsorbed. Each fragment is alone in its cell on a clean face, where a film that grows is crowded and rough. Energies are electronic, with no zero-point energy unless they say so. The slab is Al48Ti36, with its lowest 48 atoms held, in a cell of 1.37 nm² by 27.5 Å, with a dipole correction. Its k-mesh is 2×2 shifted for structures and 3×3 for energies, which are extrapolated from a Gaussian smearing of 0.2 eV. Each energy had a search for lower electronic states. rev-vdW-DF2's also tested for a magnet, and the other methods have spin only where it found one. Free molecules and solids were relaxed in rev-vdW-DF2 too, in cells and meshes of their own, and each method has one cutoff for them and the slab. Atoms count as bonded within 1.22 times the sum of their covalent radii plus 0.1 Å, and hollows of different stacking aren't told apart. Wavenumbers are with the slab held still, so by the reduced mass the stretch of a bond to one of its atoms is too low, by up to about half where that atom is much the lighter.", "search": "The learned potential PET-MAD relaxed 112 starts, which were made by docking it at random sites. It then tried 96 changes to the lowest. Another learned potential relaxed 144 more starts. DFT relaxed 5 of the proposed structures.", "known_errors": ["Against 9 binding energies of H, O and small molecules on Ru, Rh and Ir, derived from measurements, the mean absolute error was 0.33 eV (29% of the mean size) in rev-vdW-DF2, 0.49 (43%) in r²SCAN+rVV10, 0.33 (29%) in optB88-vdW and 0.29 (25%) in RPBE. In rev-vdW-DF2, all of them were too strong. RPBE's error is mostly that of NH₃ and two alkanes, which it binds too weakly or not at all. In rev-vdW-DF2, 7 differences between them of over 0.2 eV (0.61 on average) were 25% off, and 100% had the right sign. So rev-vdW-DF2 missed our pass mark (0.2 eV and 25%, with differences under 50% off and 85% right in sign). Trends between faces are barely tested. No measured case had a halogen, a precursor or a large ligand, or was on Mo or a compound.", "In all 26 whole reactions that were checked against tabulated enthalpies (of metal halides, carbonyls and RuO₄), all four methods put the way from the gaseous precursor to the film too far uphill, by a mean 1.6 to 1.9 eV a molecule (47% to 57% of the mean size). Their spread doesn't show this error, and how it's shared among the steps is unknown.", "A random 75 early fragments were searched again, about three times as hard and from another seed. In rev-vdW-DF2 that found a state over 0.1 eV lower (3% of a mean formation energy) in 6 of them, by at most 0.8 eV. The larger ones among them had had about 50 to 65 starts on PET-MAD, where later ones have 112."], "first_starts_that_became_something_else_on_PET-MAD": {"Al(CH3CH(CH2)CH3)* + I*": 21}, "formation_energy_eV": {"reaction": "Al(solid) + 4 CH4(g) + HI(g) → Al(CH3CH(CH2)CH3)I* + 4 H2(g)", "rev-vdW-DF2": 0.03, "r²SCAN+rVV10": 0.22, "optB88-vdW": -0.15, "RPBE": 1.46, "range": "1.61 eV, 346% of their mean size (0.37 eV without RPBE)", "signs": "differ"}, "in_rev-vdW-DF2": {"bonded": "Al to 4 Al and 1 Ti; I to 1 Al", "bonds_to_the_slab_Å": {"Al1–Ti(s)": [2.66], "Al1–Al(s)": [2.85, 2.9, 2.91, 2.94], "I15–Al(s)": [2.75]}, "own_bonds_Å": {"Al1–C2": 2.0, "C2–C5": 1.54, "C5–C7": 1.53, "C5–C11": 1.53, "Al1–I15": 2.9}, "bader_charge_e": -0.58, "bader_charges_e": {"Al1": 0.88, "C2": -0.67, "C5": 0.07, "C7": 0.02, "C11": 0.02, "I15": -0.73}, "work_function_eV": {"clean": 4.29, "with_it": 4.44}, "d_band_centre_of_the_bonded_atoms_when_clean_eV": 1.13, "largest_move_of_a_slab_atom_Å": 0.19, "poses_and_their_eV_above_it_on_the_structures_mesh": [["Al to 4 Al and 1 Ti; I to 1 Al", 0.0], ["Al to 4 Al and 1 Ti; I to 1 Al", 0.02]], "structure_Å": "Al1 0.00 0.00 1.39; C2 0.73 -0.99 2.97; H3 0.57 -0.39 3.89; H4 1.82 -1.06 2.84; C5 0.14 -2.40 3.15; H6 0.14 -2.91 2.16; C7 1.00 -3.25 4.09; H8 2.03 -3.33 3.71; H9 1.05 -2.80 5.10; H10 0.59 -4.27 4.19; C11 -1.31 -2.35 3.64; H12 -1.37 -1.87 4.63; H13 -1.96 -1.78 2.95; H14 -1.74 -3.36 3.73; I15 -1.81 1.72 2.86; Ti(s) -0.02 0.12 -1.27; Al(s) 2.17 -1.28 -0.05; Al(s) -2.10 -1.30 -0.02; Al(s) 2.12 1.50 0.01; Al(s) -2.13 1.53 0.13"}, "doubts": ["Some of these results are doubtful; see the notes after them."], "notes_on_the_results": {"doubts": ["In DFT 1 of its 5 starts didn't stay whole, and the lowest of those became Al(CH3CH(CH2)CH3)* + I*, so this minimum may be a high and short-lived one, whose energy is no guide to how strongly the face binds it."]}, "run_times": ["a search for a fragment's poses with the learned potential PET-MAD (99 atoms): 1,223 s on 16 vCPUs (Intel Xeon).", "relaxations with a learned potential, and not DFT (99 atoms): 27 s on one shared H100.", "rev-vdW-DF2 relaxation of a slab, 6 runs (84 to 99 atoms): 24 to 335 s each on 16 vCPUs (AMD EPYC, Intel Xeon).", "rev-vdW-DF2 single point on a slab, with a search for lower electronic states, 3 runs (84 to 99 atoms): 22 to 328 s each on 16 vCPUs (AMD EPYC).", "r²SCAN+rVV10 single point on a slab, with a search for lower electronic states, 2 runs (84 to 99 atoms): 122 to 149 s each on 16 vCPUs (AMD EPYC).", "optB88-vdW single point on a slab, with a search for lower electronic states, 2 runs (84 to 99 atoms): 37 to 74 s each on 16 vCPUs (AMD EPYC).", "RPBE single point on a slab, with a search for lower electronic states, 2 runs (84 to 99 atoms): 27 to 69 s each on 16 vCPUs (AMD EPYC, Intel Xeon).", "rev-vdW-DF2 force constants of an adsorbate by finite differences in the DFT code, 3 runs (99 atoms): 444 to 1,623 s each on 16 vCPUs (AMD EPYC, Intel Xeon)."]}